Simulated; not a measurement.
{"material": "amorphous Si₆₅Al₂₁Y₁₄ oxynitride with 23% N", "family": "silicate glasses and oxynitrides", "design": {"base": "Si", "second": "Al", "second_percent": 21, "third": "Y", "third_percent": 14, "fourth": null, "fourth_percent": 0, "nitrogen": 23}, "nominal_atomic_percent": {"Al": 7.96, "N": 14.28, "O": 47.8, "Si": 24.65, "Y": 5.31}, "method": "One cell of this glass, which learned potentials quenched from the melt and DFT then relaxed. One cell's values scatter about the glass's. Springs kept the hot anions from pairing. So fast a quench leaves more disorder than a real glass has, and the composition may really crystallise or unmix. VASP then calculated the cells in r²SCAN+rVV10 at one k-point, without spin. A cell counts as relaxed if no force is over 0.15 eV/Å. A learned potential proposes how the ions follow a strain or a field, and directions in which it slides are pinned. That can leave one cell's modulus a fifth too high. The moduli are Voigt's averages, an upper bound. Neighbours are counted within 1.32 times the cation's usual distance to its three nearest anions, and their means are over the cations. The mean bond length averages each kind of bond's median. The formation energy is from the elements' crystals and molecules, whose runs had their own cutoff and k-meshes, with no correction. The electrons' responses are plain r²SCAN's. The spectrum is of independent electrons on a finer mesh, with the empty bands raised by HSE06's shift. Tauc's line is fitted where α is 30,000 to 200,000 per cm, and no gap is given where it ends well below the cells' lowest transitions. The index is at 633 nm, from ε∞ in a finite field, with that spectrum's dispersion.", "check_against_measurements": {"summary": "Against measurements on dense films and bulk glasses of oxides and oxynitrides, this method's mean error, and its root-mean-square error in a change, were: density 1% low and 5% (45 cases); Young's modulus 18% low and 21% (29 cases); index 1% high and 3% (34 cases); dielectric constant κ 3% low and 37% (76 cases); Tauc gap 13% low and 23% (31 cases, and 1 with no value). Over amorphous materials of all sorts, they were 1% high and 2% for 50 bond lengths, and 1% high and 13% for 53 coordination numbers. No formation energy or thermal conductivity was compared.", "properties": {"density": {"bar": "met", "least_change_taken_as_resolved": "12%"}, "Young's modulus": {"bar": "missed, with an error in a change of 21% (23% among films), against a bar of 11% and 64% for predicting no change", "least_change_taken_as_resolved": "26%"}, "refractive index": {"bar": "missed, with an error in a change of 4.1% among films, against a bar of 3.5% and 19% for predicting no change", "least_change_taken_as_resolved": "7%"}, "dielectric constant κ": {"bar": "missed, with an error in a change of 37% (45% among films), against a bar of 15% and 90% for predicting no change", "least_change_taken_as_resolved": "45%"}, "Tauc gap": {"bar": "missed, with an error in a change of 23%, against a bar of 9% and 39% for predicting no change", "least_change_taken_as_resolved": "26%"}, "mean bond length": {"bar": "missed, with an error in a change of 2.7% among films, against a bar of 2% and 22% for predicting no change", "least_change_taken_as_resolved": "4%"}, "mean coordination number": {"bar": "missed, with an error in a change of 13% (15% among films), against a bar of 10% and 69% for predicting no change", "least_change_taken_as_resolved": "17%"}}}, "atoms_in_the_cell": {"Al": 8, "N": 14, "O": 48, "Si": 24, "Y": 6}, "density_g_per_cm3": 3.168, "youngs_modulus_gpa": 116.749, "mean_coordination": 4.474, "mean_bond_length_angstrom": 1.869, "formation_energy_ev_per_atom": -2.68, "static_dielectric_constant": 8.178, "refractive_index": 1.738, "tauc_gap_ev": 5.075, "bulk_modulus_gpa": 79.481, "shear_modulus_gpa": 46.507, "electronic_dielectric_constant": 2.96, "hse06_gap_between_levels_at_gamma_ev": 4.442, "failures": [], "structure_from_the_learned_potential": {"cubic_cell_side_angstrom": 10.782, "positions_angstrom": {"Al": [[9.606, 10.004, 3.793], [3.929, 10.075, 0.699], [4.115, 4.801, 2.866], [8.135, 2.042, 9.314], [0.476, 3.053, 1.429], [9.55, 5.285, 7.722], [1.54, 8.969, 9.416], [9.581, 10.238, 8.943]], "N": [[4.221, 6.492, 3.771], [9.468, 9.028, 10.307], [4.02, 1.19, 8.657], [4.786, 8.826, 1.718], [9.479, 6.161, 9.362], [1.876, 7.53, 8.217], [5.943, 5.662, 8.042], [7.604, 4.03, 3.326], [0.933, 3.58, 3.075], [3.571, 3.782, 4.255], [8.86, 10.387, 2.127], [0.603, 10.5, 8.771], [4.928, 10.485, 6.117], [6.778, 6.819, 2.672]], "O": [[4.498, 7.755, 9.014], [2.457, 0.103, 6.751], [4.539, 0.926, 0.436], [4.038, 2.124, 6.182], [2.7, 10.248, 2.073], [9.73, 8.234, 4.178], [3.229, 5.418, 9.611], [6.551, 6.408, 5.324], [2.981, 8.732, 4.156], [10.673, 0.624, 6.305], [9.612, 2.301, 2.098], [7.235, 8.694, 0.829], [10.454, 4.31, 0.48], [2.76, 9.985, 10.183], [7.104, 1.755, 1.804], [9.175, 8.666, 7.925], [8.038, 5.295, 0.85], [9.343, 5.794, 3.29], [1.956, 6.63, 5.542], [8.418, 3.795, 9.56], [0.421, 10.604, 3.544], [1.896, 3.295, 0.106], [1.327, 2.14, 7.98], [8.846, 1.08, 10.595], [10.189, 3.719, 7.351], [8.65, 2.064, 5.446], [8.687, 10.189, 5.401], [9.538, 7.746, 1.694], [6.438, 8.339, 7.182], [0.986, 6.979, 2.9], [1.215, 3.021, 5.553], [3.176, 5.21, 1.424], [1.064, 1.265, 1.289], [2.278, 7.652, 10.642], [5.659, 2.09, 3.992], [10.476, 6.506, 6.752], [5.534, 6.512, 0.365], [5.877, 8.659, 4.549], [7.246, 7.584, 9.37], [4.182, 7.727, 6.252], [2.492, 1.387, 3.681], [1.68, 4.895, 7.441], [5.386, 3.876, 2.019], [6.431, 2.217, 9.552], [4.391, 3.384, 10.363], [5.894, 3.939, 5.894], [8.191, 5.401, 6.645], [8.658, 0.799, 7.96]], "Si": [[3.093, 4.345, 0.04], [6.479, 2.922, 2.779], [7.862, 5.47, 2.529], [3.971, 0.742, 7.044], [9.051, 0.784, 6.254], [5.309, 8.909, 6.14], [6.559, 5.251, 6.536], [5.812, 7.051, 4.021], [1.066, 0.566, 7.369], [5.954, 7.299, 8.434], [2.069, 3.006, 4.106], [1.544, 0.486, 2.64], [3.248, 7.367, 4.964], [10.23, 7.161, 3.018], [9.232, 4.916, 10.514], [4.808, 3.013, 5.111], [4.908, 1.807, 9.889], [3.062, 6.999, 9.345], [6.034, 7.731, 1.305], [8.867, 7.76, 9.315], [0.97, 3.486, 7.081], [8.623, 1.176, 1.478], [1.32, 6.47, 7.026], [8.782, 9.046, 1.082]], "Y": [[6.196, 4.73, 10.168], [8.596, 7.789, 6.014], [2.034, 1.24, 10.004], [2.807, 7.568, 2.02], [4.339, 10.396, 3.763], [9.677, 3.463, 4.109]]}}, "structure_relaxed_by_dft": {"cubic_cell_side_angstrom": 10.776, "positions_angstrom": {"Al": [[9.586, 10.013, 3.798], [3.922, 10.079, 0.711], [4.111, 4.799, 2.854], [8.137, 2.053, 9.306], [0.478, 3.055, 1.432], [9.543, 5.267, 7.72], [1.545, 8.966, 9.404], [9.57, 10.246, 8.956]], "N": [[4.215, 6.487, 3.765], [9.458, 9.03, 10.306], [4.042, 1.178, 8.647], [4.783, 8.836, 1.734], [9.49, 6.161, 9.356], [1.879, 7.528, 8.199], [5.924, 5.646, 8.039], [7.609, 4.022, 3.313], [0.942, 3.575, 3.08], [3.582, 3.781, 4.248], [8.847, 10.388, 2.125], [0.606, 10.488, 8.766], [4.944, 10.475, 6.114], [6.774, 6.82, 2.672]], "O": [[4.502, 7.753, 9.014], [2.457, 0.1, 6.746], [4.515, 0.943, 0.444], [4.034, 2.108, 6.16], [2.688, 10.232, 2.077], [9.715, 8.243, 4.175], [3.229, 5.419, 9.599], [6.543, 6.391, 5.325], [2.976, 8.733, 4.16], [10.663, 0.631, 6.305], [9.617, 2.292, 2.098], [7.221, 8.698, 0.819], [10.433, 4.314, 0.509], [2.76, 9.979, 10.188], [7.103, 1.762, 1.772], [9.168, 8.671, 7.917], [8.028, 5.315, 0.847], [9.334, 5.798, 3.298], [1.957, 6.605, 5.535], [8.419, 3.804, 9.555], [0.407, 10.613, 3.55], [1.87, 3.306, 0.087], [1.339, 2.131, 7.984], [8.857, 1.081, 10.574], [10.186, 3.702, 7.349], [8.647, 2.07, 5.428], [8.671, 10.19, 5.403], [9.515, 7.739, 1.691], [6.439, 8.321, 7.184], [0.982, 6.99, 2.902], [1.235, 3.005, 5.559], [3.166, 5.201, 1.417], [1.073, 1.272, 1.288], [2.266, 7.648, 10.629], [5.658, 2.079, 3.969], [10.467, 6.49, 6.745], [5.514, 6.519, 0.372], [5.88, 8.648, 4.551], [7.253, 7.558, 9.368], [4.182, 7.713, 6.245], [2.503, 1.38, 3.685], [1.683, 4.885, 7.446], [5.39, 3.885, 1.998], [6.439, 2.234, 9.583], [4.372, 3.379, 10.349], [5.91, 3.914, 5.884], [8.183, 5.38, 6.65], [8.652, 0.814, 7.956]], "Si": [[3.077, 4.346, 0.029], [6.481, 2.919, 2.759], [7.853, 5.471, 2.527], [3.976, 0.733, 7.036], [9.039, 0.792, 6.252], [5.312, 8.894, 6.142], [6.551, 5.237, 6.537], [5.811, 7.042, 4.023], [1.065, 0.557, 7.368], [5.956, 7.281, 8.436], [2.081, 3.003, 4.109], [1.54, 0.491, 2.645], [3.241, 7.358, 4.958], [10.214, 7.168, 3.016], [9.231, 4.931, 10.511], [4.811, 3.001, 5.1], [4.911, 1.809, 9.885], [3.058, 7.0, 9.329], [6.026, 7.74, 1.311], [8.875, 7.76, 9.313], [0.978, 3.473, 7.081], [8.626, 1.176, 1.468], [1.319, 6.459, 7.021], [8.769, 9.049, 1.078]], "Y": [[6.191, 4.726, 10.194], [8.6, 7.778, 6.018], [2.052, 1.242, 10.002], [2.799, 7.564, 2.01], [4.347, 10.39, 3.76], [9.687, 3.475, 4.107]]}}, "run_times": ["melt and quench on the learned potential PET-MAD-S 1.6 (with VASP's single points, to correct its pressure), 6 runs (100 to 103 atoms): 5,510 to 7,146 s each on 4 vCPUs (AMD EPYC).", "r²SCAN+rVV10 relaxation in VASP, 6 runs (100 to 103 atoms): 310 to 717 s each on 16 vCPUs (AMD EPYC, Intel Xeon).", "r²SCAN response to a field in VASP, 4 runs (100 to 103 atoms): 975 to 1,719 s each on 16 vCPUs (AMD EPYC, Intel Xeon).", "r²SCAN+rVV10 force constants in VASP, 4 runs (100 to 103 atoms): 503 to 834 s each on 16 vCPUs (AMD EPYC, Intel Xeon).", "r²SCAN+rVV10 elastic constants in VASP, 6 runs (100 to 103 atoms): 773 to 2,689 s each on 16 vCPUs (AMD EPYC).", "HSE06 levels in VASP, 4 runs (100 to 103 atoms): 118 to 214 s each on 16 vCPUs (AMD EPYC, Intel Xeon).", "r²SCAN optical spectrum in VASP, 4 runs (100 to 103 atoms): 521 to 819 s each on 16 vCPUs (AMD EPYC)."]}